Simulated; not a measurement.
{"formula": "Mg2V2O7", "space_group": "P2_1/c", "property": "relaxed structure and formation energy", "method": {"name": "r²SCAN", "program": "dft", "known_error": "On oxides and halides in our tests, it missed measured formation enthalpies by 0.07 eV per atom and volumes by 1% on average. Its competing phases and elements may have used any of our builds. Put on one zero, their energies agreed within 0.13 meV per atom in nine of ten, but about one magnetic run in fifty ended in another state."}, "notes": ["A learned potential took the relaxation's first steps, and DFT finished it. No distortion of lower symmetry was looked for, except any that an order of spins or orbitals brings, so the crystal may be unstable against one.", "The hull is built from a list of measured and predicted phases of these elements, in the same method. Most of those were relaxed by a learned potential and then loosely by DFT, which in a few left the potential's cell as it was.", "In our tests the cohesive energies of 22 transition metals missed by 0.4 eV per atom on average, and a compound carries its elements' errors in proportion.", "A label such as Mg1 counts that element's sites, in the structure's order.", "The formation energy is relative to hcp Mg, bcc V and O₂ molecules.", "In our tests on thirteen oxides of pentavalent V, the gap in r²SCAN was from 13% narrower than the measured one to 30% wider, and more often wider."], "values": {"formation_energy_eV_per_atom": -2.782, "energy_above_hull_meV_per_atom": 0, "cohesive_energy_eV_per_atom": 5.75, "band_gap_eV": 3.56, "gap_is_direct": false, "least_direct_gap_eV": 3.57, "density_g_per_cm3": 3.39, "volume_Å3_per_atom": 11.7, "magnetic_order": "none", "dimensions_of_bonding": 3, "is_polar": false, "nearest_neighbours_Å": {"V–O": 1.64, "Mg–O": 2.02}, "neighbours": {"Mg1 and Mg2": "6 O at 2.02 to 2.16 Å [MgO₆ octahedron, angles 83 to 101°]", "V1 and V2": "4 O at 1.64 to 1.86 Å [VO₄ tetrahedron, uneven bonds, angles 102 to 115°]", "O1, O2, O3, O4 and O7": "1 V at 1.69 to 1.70 Å and 2 Mg at 2.06 to 2.12 Å", "O5": "1 V at 1.64 Å and 1 Mg at 2.02 Å", "O6": "2 V at 1.83 and 1.86 Å (118° apart) and 1 Mg at 2.16 Å"}, "shortest_distances_of_other_pairs_Å": {"Mg–Mg": 2.98, "V–V": 3.16, "Mg–V": 3.34}, "lowest_mixture_of_other_formulas": [{"formula": "Mg3V2O8", "space_group": "Cmce", "share_of_atoms": 0.591, "formation_energy_eV_per_atom": -2.839, "structure_is_from": "the Materials Project"}, {"formula": "MgV2O6", "space_group": "C2/c", "share_of_atoms": 0.409, "formation_energy_eV_per_atom": -2.676, "structure_is_by_analogy": true}], "energy_above_that_mixture_meV_per_atom": -10}, "measured": ["Measured at an unlisted temperature: a = 6.599 Å, b = 8.406 Å, c = 9.472 Å and β = 100.61° (Dalton Transactions, page 3214, 2001; COD 9009746). The relaxed volume is 0.4% smaller. In the measured cell, the relaxed fractional coordinates put every atom within 0.04 Å of its measured place.", "Measured on Mg2V2O7 (triclinic, P-1): density 3.1 g/cm³.", "Measured on Mg2V2O7 (phase not stated): density 3.1 g/cm³ (298 K).", "Measured on Mg2V2O7 (triclinic, P-1): density 3.1 g/cm³ (observed density).", "Measured on Mg2V2O7 (triclinic, P-1): formation enthalpy -2835.9 kJ/mol (298 K).", "Measured on Mg2V2O7 (phase not stated): formation enthalpy -2836 kJ/mol (298 K).", "Measured on Mg2V2O7 (phase not stated): formation enthalpy -2842.2 kJ/mol (298 K).", "Measured: volume 11.74 Å³/atom (diffraction)."], "structure": {"cell": {"a": 6.602, "b": 8.388, "c": 9.457, "beta": 100.71}, "sites": [["Mg", "4e", 0.1469, 0.1215, 0.4637], ["Mg", "4e", 0.3077, 0.1105, 0.1811], ["V", "4e", 0.1931, 0.02, 0.8143], ["V", "4e", 0.3595, 0.7419, 0.0308], ["O", "4e", 0.0288, 0.0781, 0.2472], ["O", "4e", 0.149, 0.6216, 0.9956], ["O", "4e", 0.1718, 0.1309, 0.9598], ["O", "4e", 0.2519, 0.1406, 0.6845], ["O", "4e", 0.3226, 0.6278, 0.652], ["O", "4e", 0.3917, 0.6297, 0.3767], ["O", "4e", 0.4295, 0.1307, 0.399]], "relaxed_in": "r²SCAN", "before_relaxation": {"source": "a measured one from the Crystallography Open Database", "space_group": "P2_1/c", "cell": {"a": 6.599, "b": 8.406, "c": 9.472, "beta": 100.61}, "sites": [["Mg", "4e", 0.1481, 0.1214, 0.4635], ["Mg", "4e", 0.3121, 0.1105, 0.1821], ["V", "4e", 0.1919, 0.0199, 0.8151], ["V", "4e", 0.3591, 0.7413, 0.031], ["O", "4e", 0.0254, 0.0769, 0.2454], ["O", "4e", 0.1497, 0.6217, 0.9972], ["O", "4e", 0.1713, 0.1302, 0.9592], ["O", "4e", 0.2507, 0.142, 0.6881], ["O", "4e", 0.3227, 0.6272, 0.649], ["O", "4e", 0.3892, 0.6282, 0.3776], ["O", "4e", 0.431, 0.1307, 0.401]]}}, "notes_on_the_results": {"notes": ["Through its 6 O, Mg1 shares edges with 3 Mg, and corners with 6 V. Through its 6 O, Mg2 shares edges with 2 Mg, and corners with 7 V. Through its 4 O, V1 shares corners with 7 Mg and 1 V (V–O–V 118°). Through its 4 O, V2 shares corners with 6 Mg and 1 V (V–O–V 118°).", "The MgV₂O₆ in the mixture lies 13 meV per atom below a measured form, which is in space group C2/m (COD 1522587).", "Another structure of this formula, a measured one (COD 9007599) in space group P-1, lies 9 meV per atom above the crystal.", "The relaxed crystal is itself among the listed phases, one from the Materials Project, and the Materials Project or the COD lists a sample in its space group.", "No moments survive from a start with parallel spins.", "The band gap is indirect, from a point near k = (0.16, 0.03, 0.06) to Γ. At their nearest, the two edges' k-points lie 0.17 Å⁻¹ apart. The least direct gap lies at a point near k = (0.15, 0, 0.02). Here k is in the reciprocal axes of the conventional cell."]}, "run_times": {"relaxation_and_ground_state": ["The learned potential PET-OMat, first guess at the structure, which DFT may not use (44 atoms): 13 s on 4 vCPUs (AMD EPYC).", "r²SCAN single point, 2 runs (44 atoms): 19 s (24 k-points, spin-polarised) and 21 s (72 k-points) on 16 vCPUs (AMD EPYC).", "r²SCAN relaxation (44 atoms, 24 k-points, 6 steps): 17 s on 16 vCPUs (AMD EPYC).", "r²SCAN single point with band energies, 3 runs (44 atoms, 24 k-points): from 11 s (bands at 23 k-points) to 20 s (bands at 71 k-points) on 16 vCPUs (AMD EPYC), summing to 48 s.", "Together these used 29 vCPU-minutes."]}}